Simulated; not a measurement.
{"material": "amorphous C₅₁H₄₉ at 1.536 g/cm³", "nominal_atomic_percent": {"C": 51.0, "H": 49.0}, "how_its_cells_were_made": "Learned potentials (NEPs) cooled 6 melts of about 151 atoms (starting temperature 4000 K) at 8.8 to 35 K/ps, at the stated density. Of several coolings of each, the amorphous one of lowest energy was annealed by the learned potential PET-MAD. The amorphous ones were 6 from NEP89. VASP, in r²SCAN+rVV10 without spin, then relaxed each glass's atoms at 0 K. Springs hindered gas molecules from forming while it was hot. The density is an input. So fast a quench leaves far more dangling bonds than a real film has, and the composition may really crystallise or unmix.", "remarks": ["Some of these results are doubtful; see the notes after them."], "cell": "Number 1 of 5. One cell's values scatter about the glass's.", "atoms_in_the_cell": {"C": 77, "H": 74}, "structure": {"method": "A learned potential's quench, last relaxed in r²SCAN+rVV10 by our DFT code.", "cubic_cell_side_angstrom": 10.261, "positions_angstrom": {"C": [[7.36, 6.54, 0.04], [7.91, 4.64, 1.67], [8.18, 7.3, 5.09], [1.05, 8.99, 5.11], [6.12, 7.63, 3.83], [8.62, 4.98, 5.85], [7.44, 0.74, 0.4], [6.97, 3.36, 5.94], [1.77, 0.32, 2.87], [6.7, 4.28, 9.82], [5.06, 1.13, 0.32], [1.22, 5.96, 6.52], [1.46, 6.56, 2.64], [0.24, 0.99, 7.11], [7.31, 6.92, 4.12], [6.32, 5.99, 8.2], [2.86, 6.82, 2.18], [1.46, 5.34, 7.97], [5.17, 7.01, 3.04], [6.91, 3.9, 2.55], [6.2, 0.82, 1.03], [8.22, 1.17, 6.09], [1.85, 3.84, 7.81], [1.37, 0.16, 7.65], [2.21, 9.38, 9.79], [7.47, 0.89, 9.28], [0.17, 5.48, 8.79], [4.73, 0.78, 4.61], [3.81, 1.47, 1.01], [9.25, 9.21, 6.16], [2.49, 10.16, 6.71], [8.73, 1.27, 2.53], [9.97, 3.2, 4.75], [7.06, 0.61, 5.46], [4.83, 9.71, 4.19], [0.05, 6.84, 6.16], [5.11, 1.3, 9.2], [9.29, 0.34, 6.45], [3.42, 6.84, 0.78], [1.98, 4.02, 2.52], [3.33, 8.89, 6.97], [3.53, 1.52, 4.35], [2.31, 3.51, 1.31], [2.81, 3.91, 3.69], [4.59, 3.51, 5.26], [8.18, 2.65, 6.44], [5.88, 1.38, 5.19], [0.38, 7.45, 2.06], [7.79, 7.66, 0.91], [10.25, 10.13, 9.67], [2.55, 7.02, 9.77], [9.95, 0.64, 0.45], [0.93, 5.1, 2.48], [6.92, 6.91, 9.03], [0.24, 8.34, 6.23], [3.64, 2.98, 0.96], [4.09, 8.66, 8.24], [3.58, 2.95, 4.33], [2.21, 0.79, 4.24], [1.93, 9.99, 5.3], [3.76, 7.1, 3.17], [3.29, 8.45, 9.5], [8.15, 8.68, 5.51], [7.28, 4.72, 5.77], [4.18, 8.16, 0.46], [8.68, 0.48, 1.23], [1.29, 10.04, 8.99], [9.32, 3.64, 6.05], [5.81, 2.75, 5.52], [5.95, 8.94, 4.42], [7.05, 9.49, 5.15], [7.32, 5.19, 0.42], [4.31, 4.64, 5.94], [9.12, 6.34, 5.7], [6.17, 4.67, 8.61], [6.31, 1.14, 8.56], [2.69, 5.93, 8.73]], "H": [[4.02, 9.29, 3.61], [4.03, 8.81, 6.14], [5.97, 6.34, 7.24], [1.77, 1.16, 2.19], [3.14, 0.8, 6.66], [3.46, 6.19, 7.99], [2.94, 3.72, 7.85], [8.03, 7.36, 1.93], [10.12, 6.52, 8.86], [5.54, 6.27, 2.34], [1.5, 7.18, 10.0], [3.88, 3.31, 10.21], [2.41, 9.79, 2.47], [0.76, 10.21, 2.91], [8.61, 9.69, 1.54], [8.11, 2.72, 7.54], [6.12, 0.67, 2.1], [5.22, 8.0, 0.17], [9.14, 2.26, 2.35], [1.2, 5.13, 5.82], [0.38, 1.41, 0.77], [0.17, 5.01, 3.25], [0.68, 8.48, 1.94], [4.15, 8.91, 1.25], [6.53, 5.43, 5.51], [7.0, 7.95, 8.73], [10.0, 2.12, 4.69], [5.68, 3.93, 8.0], [0.32, 5.1, 9.8], [1.49, 1.58, 4.49], [6.34, 1.23, 7.49], [1.49, 6.75, 3.71], [4.09, 5.97, 0.66], [8.67, 8.15, 0.48], [2.96, 0.99, 0.51], [3.84, 1.14, 2.05], [9.37, 0.77, 3.25], [9.53, 9.4, 9.32], [0.42, 5.02, 1.53], [6.49, 3.05, 2.01], [2.12, 6.53, 6.24], [9.77, 7.43, 2.72], [0.67, 1.68, 6.38], [7.39, 5.93, 3.71], [10.05, 3.67, 6.85], [10.12, 1.62, 7.92], [4.2, 1.55, 8.66], [4.7, 7.77, 8.09], [2.98, 4.91, 4.08], [8.4, 0.82, 8.74], [9.39, 3.54, 3.9], [1.56, 3.41, 6.85], [0.75, 8.54, 7.18], [0.73, 3.58, 4.65], [7.37, 3.52, 3.45], [1.64, 3.72, 0.48], [7.76, 1.38, 3.0], [1.88, 9.31, 0.56], [6.07, 4.52, 2.85], [8.69, 3.93, 1.37], [7.0, 8.41, 0.97], [1.42, 3.24, 8.61], [0.05, 7.09, 1.08], [3.13, 5.09, 9.27], [2.64, 8.06, 6.84], [4.8, 9.46, 8.43], [4.96, 5.02, 6.7], [3.39, 5.16, 5.8], [6.64, 3.24, 10.12], [9.59, 4.94, 8.35], [4.38, 3.43, 1.63], [3.38, 7.31, 4.17], [8.43, 5.41, 2.23], [0.64, 8.79, 4.13]]}}, "density": {"method": "It's an input.", "g_per_cm3": 1.54}, "pressure": {"method": "The static pressure at that density, in r²SCAN+rVV10 by our DFT code.", "known_error": "It was within 1.5 GPa of VASP's in 19 films. It depends on the quench, and isn't a prediction of a deposited film's stress.", "gpa": 3.7}, "thermal_conductivity": {"method": "Calculated by the harmonic theory of Allen and Feldman, in r²SCAN+rVV10 without spin, by our plane-wave PAW DFT code. That relaxed the cell's atoms again at its volume, to 0.003 eV/Å, and found its force constants by perturbation theory, at 500 eV and the k-point (¼, ¼, ¼). They were interpolated to 4×4×4 wavevectors. The long-ranged forces of the Born charges are left out in this cell, where the filled and empty levels at that k-point, which may be a defect's, lie within 0.5 eV, and the levels there are smeared by 0.05 eV. A mode's diffusivity sums its couplings to the others by the heat flux, and we gave that sum's delta function a Gaussian's standard deviation of 2.4 meV, which is four spacings of the lower half of the modes. The modes have Bose–Einstein statistics, and the structure is frozen at every temperature. Anharmonicity, the long free paths of sound waves, any electrons' heat and a film's interfaces are left out.", "known_error": "It failed its check, and can read far too low. For 17 films of silicon nitride, silicon and carbon at room temperature, it gave a median 0.7 of the measured value, and 0.4 to 1.0 for eight in ten. It told them apart no better than one constant does. Hydrogenated silicon came out at a third of the measured value, and a bulk diamond-like carbon at under a tenth. Three carbon films read 0.8 to 1.5 at room temperature, and 0.4 to 0.9 at 100 K.", "at_300_k_w_per_m_k": 0.763, "along_x_y_and_z_at_300_k_w_per_m_k": [0.855, 0.863, 0.572], "by_temperature_w_per_m_k": {"100 K": 0.35, "150 K": 0.496, "200 K": 0.607, "250 K": 0.694, "300 K": 0.763, "400 K": 0.865, "500 K": 0.935, "600 K": 0.983}}, "notes_on_the_results": {"remarks": ["At this density 1 of the 6 melts ended with a large hole, or with no network that runs through the cell in all three directions, and is left out.", "The cells together hold free molecules, which a real film might lose: 2 C2H6, 2 CH4."]}, "run_times": ["r²SCAN+rVV10 relaxation, perturbation theory and Allen–Feldman sums in our DFT code (151 atoms): 731 s on 16 vCPUs (AMD EPYC)."]}